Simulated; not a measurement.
{"formula": "Gd2Mg3Ni2", "space_group": "Cmmm", "property": "relaxed structure and formation energy", "method": {"name": "r²SCAN", "program": "dft", "known_error": "On alloys and other crystals with few anions or none in our tests, it missed measured formation enthalpies by 0.05 eV per atom and volumes by 1.5% on average. Its competing phases and elements may have used one too. Put on one zero, their energies agreed within 0.13 meV per atom in nine of ten, but about one magnetic run in fifty ended in another state."}, "notes": ["A learned potential took the relaxation's first steps, and DFT finished it. No distortion of lower symmetry was looked for, except any that an order of spins or orbitals brings, so the crystal may be unstable against one.", "The hull is built from a list of measured and predicted phases of these elements, in the same method. Most of those were relaxed by a learned potential and then loosely by DFT, which in a few left the potential's cell as it was.", "In our tests the cohesive energies of 22 transition metals missed by 0.4 eV per atom on average, and a compound carries its elements' errors in proportion.", "The states at the Fermi level are averaged over about 0.1 eV.", "A label such as Mg1 counts that element's sites, in the structure's order.", "Our list of phases has no other structure of this formula, so none was compared.", "r²SCAN can choose the wrong magnetic order in a metal."], "structure": {"cell": {"a": 3.888, "b": 21.239, "c": 3.689}, "sites": [["Gd", "4i", 0, 0.1768, 0], ["Mg", "2a", 0, 0, 0], ["Mg", "4j", 0, 0.4202, 0.5], ["Ni", "4j", 0, 0.2867, 0.5]], "relaxed_in": "r²SCAN", "before_relaxation": {"source": "a calculated one from the Open Quantum Materials Database", "space_group": "Cmmm", "cell": {"a": 3.968, "b": 21.081, "c": 3.671}, "sites": [["Gd", "4i", 0, 0.1768, 0], ["Mg", "2a", 0, 0, 0], ["Mg", "4j", 0, 0.4197, 0.5], ["Ni", "4j", 0, 0.287, 0.5]]}}, "values": {"formation_energy_eV_per_atom": -0.214, "energy_above_hull_meV_per_atom": 5, "cohesive_energy_eV_per_atom": 3.43, "band_gap_eV": 0.0, "states_at_fermi_level_per_eV_per_atom": 0.56, "unenhanced_sommerfeld_coefficient_mJ_per_K2_per_mol_of_atoms": 1.33, "density_g_per_cm3": 5.5, "volume_Å3_per_atom": 21.76, "magnetic_order": "antiferromagnetic", "kind_of_order_is_decided_in_this_method": true, "net_moment_μB_per_formula_unit": 0.0, "dimensions_of_bonding": 3, "is_polar": false, "nearest_neighbours_Å": {"Ni–Ni": 2.49, "Gd–Ni": 2.79, "Mg–Ni": 2.84, "Mg–Mg": 3.17}, "neighbours": {"Gd": "6 Ni (4 at 2.79 and 2 at 2.97 Å), 5 Mg (4 at 3.38 and 1 at 3.76 Å) and 4 Gd (2 at 3.67 and 2 at 3.69 Å)", "Mg1": "10 Mg (8 at 3.17 and 2 at 3.69 Å) and 2 Gd at 3.76 Å", "Mg2": "1 Ni at 2.84 Å, 5 Mg (4 at 3.17 and 1 at 3.39 Å) and 4 Gd at 3.38 Å", "Ni": "2 Ni at 2.49 Å (103° apart), 6 Gd (4 at 2.79 and 2 at 2.97 Å) and 1 Mg at 2.84 Å"}, "lowest_mixture_of_other_formulas": [{"formula": "GdMgNi", "space_group": "Cmcm", "share_of_atoms": 0.571, "formation_energy_eV_per_atom": -0.246, "structure_is_by_analogy": true}, {"formula": "GdMg3", "space_group": "Pm-3m", "share_of_atoms": 0.286, "formation_energy_eV_per_atom": -0.118, "structure_is_by_analogy": true}, {"formula": "GdMgNi4", "space_group": "F-43m", "share_of_atoms": 0.143, "formation_energy_eV_per_atom": -0.313, "structure_is_from": "the Materials Project"}], "energy_above_that_mixture_meV_per_atom": 5}, "notes_on_the_results": {"notes": ["The formation energy is relative to ferromagnetic hcp Gd, hcp Mg and ferromagnetic fcc Ni.", "The GdMg₃ in the mixture lies 18 meV per atom below a measured form, which is in space group Fm-3m (COD 1523327).", "The relaxed crystal is itself among the listed phases, one built by analogy with a form of Tb₂Mg₃Ni₂."]}, "run_times": {"relaxation_and_ground_state": ["r²SCAN single point, 6 runs (7 atoms, spin-polarised): from 12 s (60 k-points) to 35 s (280 k-points, light settings) on 4 vCPUs (AMD EPYC), summing to 2.2 min.", "r²SCAN single point, 12 runs (spin-polarised): from 12 s (14 atoms, 144 k-points, light settings) to 36 s (14 atoms, 320 k-points) on 16 vCPUs (AMD EPYC), summing to 3.4 min.", "r²SCAN relaxation (7 atoms, 240 k-points, spin-polarised, 5 steps): 21 s on 16 vCPUs (AMD EPYC).", "r²SCAN single point with band energies (14 atoms, 320 k-points, bands at 168 k-points, spin-polarised): 55 s on 16 vCPUs (AMD EPYC).", "Together these used 83 vCPU-minutes."]}}